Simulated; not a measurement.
{"formula": "GaP3O9", "space_group": "P2_1/c", "property": "spin–orbit splittings at the band edges", "method": {"name": "r²SCAN with spin–orbit coupling", "program": "dft", "known_error": "In our tests on 11 semiconductors with no atom heavier than tellurium, r²SCAN's split-off energies were typically 5% under the measured ones (in Carrier and Wei, arXiv:cond-mat/0403409), while its gaps are usually too narrow, and its spin splittings have had only one test against measurement (Sakano et al., arXiv:1205.3005)."}, "notes": ["The bands, and so the gap, were made self-consistent with spin–orbit coupling, with no atom moved.", "The crystal has an inversion, which with time reversal keeps every level twofold, so no band's spins are split.", "Coordinates of k are in the reciprocal axes of the conventional cell.", "The remaining notes are on the crystal's structure and ground state.", "The gap in r²SCAN is typically 20 to 30% too narrow, by our tests."], "structure": {"cell": {"a": 6.204, "b": 15.243, "c": 8.303, "beta": 105.77}, "sites": [["Ga", "4e", 0.1179, 0.1377, 0.3779], ["P", "4e", 0.149, 0.0444, 0.7208], ["P", "4e", 0.2043, 0.1615, 0.0171], ["P", "4e", 0.413, 0.613, 0.207], ["O", "4e", 0.055, 0.0111, 0.34], ["O", "4e", 0.0635, 0.1535, 0.1356], ["O", "4e", 0.1609, 0.0748, 0.9057], ["O", "4e", 0.1745, 0.1221, 0.6188], ["O", "4e", 0.1801, 0.2385, 0.9052], ["O", "4e", 0.1967, 0.6599, 0.1425], ["O", "4e", 0.3702, 0.5142, 0.2545], ["O", "4e", 0.432, 0.1123, 0.4016], ["O", "4e", 0.4641, 0.1531, 0.1141]], "relaxed_in": "r²SCAN", "starting_structure": "a calculated one from the Materials Cloud three-dimensional crystals database, as copied in the data set Massive Atomic Diversity"}, "values": {"r²SCAN_gap_without_the_coupling_eV": 6.23, "r²SCAN_gap_with_the_coupling_eV": 6.23, "valence_top_at": "near k = (0.17, 0, 0.08)", "conduction_bottom_at": "Γ", "valence_spin_splitting_meV": 0, "valence_spin_splitting_coefficient_α_eV_Å": 0, "conduction_spin_splitting_meV": 0, "conduction_spin_splitting_coefficient_α_eV_Å": 0}, "ground_state": {"method": "r²SCAN", "program": "dft", "energy_above_hull_meV_per_atom": 0, "magnetic_order": "none"}, "notes_on_the_results": {"notes": ["Without the coupling, neither edge is a threefold level that lies clear of the other bands, so no split-off energy is given."]}, "run_times": {"this_property": ["r²SCAN+SOC single point with band energies (52 atoms, 12 k-points, with a search for the band edges over many further k-points): 48 s on 16 vCPUs (AMD EPYC)."]}}